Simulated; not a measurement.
{"formula": "LaNi", "space_group": "Cmcm", "property": "phonon-limited electrical resistivity", "method": {"name": "Harmonic phonons and their coupling to the electrons by linear response in r²SCAN, without spin–orbit coupling, and then the Boltzmann equation, whose result our own script scales to the converged plasma energy", "program": "dft", "known_error": "In our tests it gave 0.35 to 1.6 times the measured resistivities of 37 compounds, and typically 0.85 times."}, "notes": ["The mesh of phonons stands for a supercell 11 Å wide. The electrons' smearing of 0.4 eV, with which the phonons were calculated, can hide a weak charge-density wave. For the sums over the Fermi surface, the phonons and their coupling were interpolated onto a much denser mesh.", "The resistivity that is given without an axis is the inverse of the conductivity's mean over directions, the mean free path is a mean too, and the plasma energy a root mean square.", "In our tests on 20 superconductors, λ in r²SCAN was typically 1.5 times the value inferred from experiment."], "caution": "Some of these results are doubtful; see the notes after them.", "values": {"resistivity_300K_microohm_cm": 43, "resistivity_by_axis_300K_microohm_cm": {"a": 38, "b": 82, "c": 31}, "resistivity_rise_300K_percent_per_K": 0.34, "resistivity_77K_microohm_cm": 9.4, "resistivity_of_8nm_wire_along_best_of_three_axes_300K_microohm_cm": 38, "current_weighted_mean_free_path_300K_nm": 2.9, "drude_lifetime_300K_fs": 5.6, "electronic_thermal_conductivity_by_wiedemann_franz_300K_W_per_m_K": 17, "plasma_energy_eV": 4.5, "plasma_energy_by_axis_eV": {"a": 4.7, "b": 3.4, "c": 5.3}, "root_mean_square_fermi_speed_1e6_m_per_s": 0.47, "states_of_both_spins_at_fermi_level_per_eV_per_atom": 0.79, "electron_phonon_coupling_lambda": 0.74, "transport_electron_phonon_coupling": 0.73, "phonon_energy_below_which_half_of_the_transport_coupling_lies_meV": 8.1, "phonon_energy_below_which_half_of_the_resistivity_at_77K_lies_meV": 7.8}, "structure": {"cell": {"a": 3.82, "b": 11.038, "c": 4.315}, "sites": [["La", "4c", 0, 0.1327, 0.25], ["Ni", "4c", 0, 0.4273, 0.25]], "relaxed_in": "r²SCAN", "starting_structure": "a calculated one from the Materials Project"}, "ground_state": {"method": "r²SCAN", "program": "dft", "energy_above_hull_meV_per_atom": 0, "magnetic_order": "none"}, "notes_on_the_results": {"notes": ["In μΩ cm, the resistivity is 1207 times the transport coupling, λ_tr, over the square of the plasma energy in eV, times 0.99 for how fully 300 K excites the phonons, and times 0.99 for the rest: the current favours the states that scatter least, and the bands change within kT of the Fermi level. The rise with temperature and the value at 77 K are by Ziman's formula, which at 77 K lay 10 to 80% above the full Boltzmann equation in our tests.", "The mean free path is so short that a real crystal's resistivity would begin to saturate, below the value given. The wire is a square one along c, the best of three directions at right angles, whose walls scatter every electron diffusely. Wires in other directions may differ: in our two tests on cubic metals, they gave up to 7% more in NiAl, and about twice as much in ReO₃.", "The mean free path isn't scaled to the converged plasma energy, and its convergence with the mesh for the Fermi surface wasn't checked. With an eighth of the points on the mesh for the Fermi surface, the resistivity comes out within 1%, and the wire's differs by under 1%. The full mesh's density of states is within 3% of the converged one. The phonons' own mesh wasn't refined. The phonons were calculated directly at none of the wavevectors that would double the primitive cell, so an instability there could be missed."]}, "run_times": {"this_property": ["r²SCAN single point (4 atoms, 120 k-points): 6 s on 4 vCPUs (Intel Xeon).", "r²SCAN relaxation (4 atoms, 400 k-points, 6 steps): 28 s on 4 vCPUs (Intel Xeon).", "r²SCAN relaxation (4 atoms, 2,352 k-points, 6 steps): 32 s on 16 vCPUs (Intel Xeon).", "r²SCAN DFPT electron–phonon coupling with its ground state, Boltzmann resistivity and Eliashberg equations (4 atoms, 405 k-points, 15-point q-mesh, 7,680-point fine k- and q-mesh): 74 min on 16 vCPUs (Intel Xeon).", "Together these used 20 vCPU-hours."]}}